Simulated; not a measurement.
{"material": "amorphous SiO₂/largely crystalline HfO₂ with an oxide layer of 50% P and 50% W", "family": "dipole layers between amorphous silica and largely crystalline hafnia", "design": {"dopant": "W", "codopant": "P", "share": 50}, "added_cations_1e14_per_cm2": {"P": 3.63, "W": 3.63}, "method": "Learned potentials made this structure. NEP89 quenched the two films, and PET-MAD relaxed them, and then, with every mass set to 25 u, melted the middle of the stack at 5000 K, held it at 3200 K for 4.5 ps, cooled it to 1400 K in 9 ps and then to 100 K, and relaxed it. r²SCAN at 500 eV (PAW, Γ point, dipole correction) then relaxed it for up to 12 steps, towards 0.12 eV/Å. Atoms tagged 0 stayed where the potentials put them, and those tagged 2 moved as one body. The undoped stacks' and crystalline oxides' values were calculated beforehand in the DFT code, with the same PAW files. A threshold shift is the vacuum step of a blank, which is the same stack with a layer of HfO₂, less this stack's. In trials with P alone, no chain of bonds joined the silica to the hafnia in 3 of 16 cells. The shift of such a cell is that of two separate faces with the oxide between them, and not of a bonded gate stack.", "check_against_measurements": "This method missed its check: for six elements, differences between mean shifts were 0.32 V off, where 0.25 was allowed and predicting no change gives 0.44. That supports a large change's direction, and not its size. The other quantities are unchecked. No measured shift was compared for P. No measured shift was compared for W.", "limits": "There is no silicon channel, gate metal or fixed charge, and the layer was put at the interface by hand. The potentials have no explicit long-range electrostatics. PET-MAD's energies favour large dipoles more than r²SCAN's do, so it probably exaggerates differences between layers. The slab's free faces can set its gap. The melt's height is fixed by an assumed volume for each oxide, which the added thickness mostly repeats.", "note": "This is one small glass. Its step scatters from glass to glass by 0.6 to 1.2 V, depending on the layer, so only the mean of many is a prediction. A state's shares are as the DFT code divides it among the atoms, and another division would give other shares.", "zero_of_the_shifts": "The blank only adds HfO₂ to HfO₂, which should shift nothing, yet its vacuum step lies 0.26 ± 0.05 V from that of the stack with no layer, for an unknown cause. So the zero of these shifts is unsure by about that much, and those from the blank were mostly more negative than the measured ones.", "threshold_shift_of_all_cells_V": {"mean": -0.335, "standard_error": 0.097, "cells": 124, "mean_from_the_stack_with_no_layer": -0.058}, "r2SCAN": {"vacuum_step_hafnia_less_silica_eV": -1.974, "slab_gap_eV": 3.087, "highest_filled_state_shares": {"Si": 0.0, "O": 0.95, "Hf": 0.0, "W": 0.0, "P": 0.04}, "lowest_empty_state_shares": {"Si": 0.01, "O": 0.41, "Hf": 0.01, "W": 0.56, "P": 0.01}, "threshold_shift_V": 0.501, "largest_force_left_eV_per_angstrom": 0.656, "dopants": {"P": {"effective_coordination_number": 3.83, "oxygen_bond_angstrom": 1.533, "share_of_its_oxygens_on_Si": 0.07, "share_of_its_oxygens_on_Hf": 0.5}, "W": {"effective_coordination_number": 4.05, "oxygen_bond_angstrom": 1.794, "share_of_its_oxygens_on_Si": 0.06, "share_of_its_oxygens_on_Hf": 0.5}}, "Si_O_Si_bridges": 47, "oxygens_on_one_Si": 2, "O_O_bonds": 0}, "structure_from_the_learned_potentials": {"cell_angstrom": [10.5, 10.5, 31.0], "elements": "Si Si O O O O O Si O O Si O O O Si O O O Si O O Si Si O O O O Si O O O O Si O Si O Si O Si O O O O O Si O Si Si Si O O Si Si O O O O O O Si O O O O O Si O Si Si O Si O O O O Hf O Hf Hf Hf O O O O O O Hf Hf Hf O O O Hf Hf Hf O O O O O Hf O O O O Hf Hf O O Hf O Hf O O O Hf Hf O O O Hf Hf O O Hf O Hf Hf O Hf O Hf O O O O O O O O O O O O O O W W O O P O O O P O O O W O P O W O P O O O O O O O O O", "tags": "000111010100000011001001000110110001111011011111100000000101101100010110222122122112112112122112112122221111222212121212121111222122111111112222111111111111111111111111111111", "positions_angstrom": [[7.484, 8.54, 6.426], [7.099, 0.85, 6.415], [1.597, 6.34, 6.084], [5.757, 0.562, 12.089], [5.654, 4.549, 12.309], [8.419, 0.065, 11.648], [4.735, 9.194, 9.093], [1.498, 7.934, 11.29], [6.748, 2.186, 5.549], [0.445, 0.64, 11.133], [2.865, 2.581, 6.551], [6.34, 3.605, 7.659], [8.898, 7.745, 6.473], [1.711, 3.65, 6.115], [1.023, 4.974, 6.726], [5.766, 0.5, 7.315], [6.953, 2.51, 13.536], [8.253, 4.745, 12.2], [5.43, 6.338, 6.19], [4.28, 2.982, 5.911], [7.19, 2.52, 11.012], [6.027, 9.98, 8.565], [9.657, 0.68, 8.245], [10.008, 2.943, 11.704], [5.428, 6.012, 7.805], [2.886, 7.628, 8.041], [1.308, 4.886, 8.328], [4.122, 4.108, 12.053], [1.549, 6.562, 10.428], [9.919, 5.189, 6.534], [6.721, 0.313, 9.732], [0.411, 5.2, 12.853], [6.574, 5.019, 8.442], [10.076, 2.051, 9.04], [5.82, 3.424, 6.118], [1.678, 2.846, 10.359], [7.08, 0.904, 11.183], [3.99, 2.597, 12.668], [1.795, 5.92, 13.364], [6.456, 7.503, 5.76], [3.929, 3.94, 10.421], [9.992, 5.07, 10.307], [7.07, 8.876, 7.974], [1.981, 7.437, 12.759], [6.962, 4.093, 11.44], [6.664, 4.826, 10.016], [9.823, 4.546, 11.837], [4.272, 1.172, 11.963], [9.791, 10.017, 10.918], [3.097, 2.569, 8.151], [2.08, 8.963, 5.955], [1.762, 10.338, 6.785], [2.645, 7.499, 6.436], [8.332, 1.097, 7.435], [2.472, 10.2, 8.229], [7.482, 9.965, 5.615], [10.321, 6.966, 8.485], [2.557, 8.86, 10.477], [4.007, 6.961, 5.747], [0.565, 5.851, 9.401], [3.806, 1.308, 10.413], [2.395, 1.121, 6.031], [9.477, 9.979, 9.32], [3.051, 5.052, 12.782], [0.201, 0.15, 7.115], [9.241, 6.435, 7.363], [7.943, 5.784, 8.055], [0.265, 2.135, 10.538], [3.154, 8.936, 8.963], [0.011, 8.629, 11.365], [3.148, 2.674, 9.75], [5.884, 4.93, 5.462], [5.532, 4.199, 23.521], [5.534, 7.7, 23.515], [8.059, 0.706, 23.715], [10.445, 7.621, 21.396], [8.056, 7.704, 23.712], [4.275, 0.699, 25.098], [5.079, 0.637, 21.375], [9.525, 4.202, 25.11], [2.805, 7.696, 23.706], [4.094, 9.213, 21.225], [4.12, 2.438, 21.478], [0.285, 0.712, 23.517], [9.426, 5.888, 21.708], [7.886, 4.093, 15.687], [4.277, 4.198, 25.104], [7.376, 2.514, 19.946], [2.974, 9.284, 19.397], [5.565, 2.452, 25.478], [8.876, 1.329, 15.07], [0.281, 4.2, 23.527], [9.525, 7.703, 25.099], [7.121, 5.664, 16.658], [0.117, 4.197, 21.421], [3.126, 2.445, 25.533], [1.423, 5.884, 21.74], [5.789, 2.394, 18.519], [0.317, 9.454, 25.461], [1.269, 3.913, 16.238], [1.694, 9.45, 23.994], [0.283, 7.698, 23.517], [2.809, 0.703, 23.708], [3.126, 9.448, 25.519], [8.877, 3.862, 20.425], [8.243, 9.685, 20.556], [5.076, 4.268, 21.42], [1.16, 4.294, 19.709], [8.376, 5.958, 25.532], [9.529, 0.704, 25.102], [5.536, 0.71, 23.519], [1.689, 2.45, 24.007], [2.038, 5.971, 17.606], [5.565, 9.451, 25.466], [3.377, 0.649, 19.946], [6.941, 5.952, 24.004], [2.532, 2.56, 20.031], [8.057, 4.203, 23.724], [3.607, 1.527, 15.586], [3.127, 5.952, 25.53], [5.311, 7.637, 21.502], [6.944, 9.454, 24.002], [1.446, 2.664, 21.792], [8.042, 5.617, 18.264], [7.961, 5.758, 20.268], [8.587, 2.288, 18.059], [4.274, 7.697, 25.094], [1.689, 5.947, 24.006], [8.378, 9.453, 25.53], [2.454, 5.866, 19.85], [0.316, 5.954, 25.478], [6.941, 2.454, 24.009], [6.697, 9.304, 21.902], [4.795, 9.283, 18.261], [8.771, 7.708, 20.187], [4.041, 6.116, 21.434], [6.621, 2.488, 21.841], [6.644, 6.022, 21.875], [9.817, 9.46, 21.701], [1.579, 7.962, 20.158], [8.377, 2.452, 25.538], [5.565, 5.951, 25.47], [0.317, 2.449, 25.481], [2.806, 4.199, 23.721], [0.899, 1.483, 19.21], [6.227, 7.625, 19.584], [7.521, 2.369, 15.143], [3.224, 0.03, 14.756], [3.676, 4.274, 19.864], [3.86, 7.284, 19.033], [1.39, 5.366, 16.357], [5.247, 4.288, 16.635], [6.069, 1.599, 16.061], [5.66, 7.081, 17.185], [9.762, 7.282, 15.561], [9.08, 9.896, 18.644], [3.357, 0.171, 12.929], [9.022, 1.196, 20.362], [4.798, 2.633, 17.096], [3.224, 2.548, 17.915], [5.206, 7.817, 18.414], [4.38, 9.413, 15.254], [9.763, 1.073, 18.616], [6.402, 4.367, 19.962], [0.79, 9.681, 16.615], [1.992, 6.012, 15.004], [10.259, 8.537, 16.513], [0.099, 0.495, 16.883], [10.185, 7.53, 14.192], [8.264, 7.129, 15.834], [6.561, 0.546, 20.078], [10.393, 6.058, 16.321], [1.848, 9.392, 17.66], [1.53, 9.837, 15.238]]}, "structure_after_r2SCAN": {"cell_angstrom": [10.5, 10.5, 31.0], "elements": "Si Si O O O O O Si O O Si O O O Si O O O Si O O Si Si O O O O Si O O O O Si O Si O Si O Si O O O O O Si O Si Si Si O O Si Si O O O O O O Si O O O O O Si O Si Si O Si O O O O Hf O Hf Hf Hf O O O O O O Hf Hf Hf O O O Hf Hf Hf O O O O O Hf O O O O Hf Hf O O Hf O Hf O O O Hf Hf O O O Hf Hf O O Hf O Hf Hf O Hf O Hf O O O O O O O O O O O O O O W W O O P O O O P O O O W O P O W O P O O O O O O O O O", "tags": "000111010100000011001001000110110001111011011111100000000101101100010110222122122112112112122112112122221111222212121212121111222122111111112222111111111111111111111111111111", "positions_angstrom": [[7.484, 8.54, 6.426], [7.099, 0.85, 6.415], [1.597, 6.34, 6.084], [5.677, 0.481, 12.038], [5.672, 4.338, 12.359], [8.409, 0.052, 11.634], [4.735, 9.194, 9.093], [1.467, 7.905, 11.266], [6.748, 2.186, 5.549], [0.45, 0.601, 11.108], [2.865, 2.581, 6.551], [6.34, 3.605, 7.659], [8.898, 7.745, 6.473], [1.711, 3.65, 6.115], [1.023, 4.974, 6.726], [5.766, 0.5, 7.315], [7.269, 1.983, 13.177], [8.234, 4.673, 12.153], [5.43, 6.338, 6.19], [4.28, 2.982, 5.911], [7.11, 2.507, 10.839], [6.027, 9.98, 8.565], [9.657, 0.68, 8.245], [9.964, 2.876, 11.673], [5.428, 6.012, 7.805], [2.886, 7.628, 8.041], [1.308, 4.886, 8.328], [4.123, 3.97, 12.072], [1.52, 6.52, 10.442], [9.919, 5.189, 6.534], [6.721, 0.271, 9.754], [0.472, 5.063, 12.741], [6.574, 5.019, 8.442], [10.076, 2.051, 9.04], [5.82, 3.424, 6.118], [1.671, 2.838, 10.37], [7.049, 0.904, 11.211], [3.904, 2.459, 12.684], [1.802, 5.833, 13.283], [6.456, 7.503, 5.76], [3.958, 3.844, 10.442], [9.96, 5.027, 10.262], [7.07, 8.876, 7.974], [1.947, 7.402, 12.755], [6.942, 4.044, 11.369], [6.603, 4.886, 10.027], [9.801, 4.479, 11.78], [4.18, 1.042, 11.934], [9.769, 9.999, 10.904], [3.097, 2.569, 8.151], [2.08, 8.963, 5.955], [1.762, 10.338, 6.785], [2.645, 7.499, 6.436], [8.332, 1.097, 7.435], [2.472, 10.2, 8.229], [7.482, 9.965, 5.615], [10.321, 6.966, 8.485], [2.539, 8.822, 10.47], [4.007, 6.961, 5.747], [0.544, 5.831, 9.391], [3.731, 1.228, 10.387], [2.395, 1.121, 6.031], [9.476, 9.969, 9.306], [3.114, 5.01, 12.771], [0.201, 0.15, 7.115], [9.241, 6.435, 7.363], [7.943, 5.784, 8.055], [0.269, 2.098, 10.526], [3.154, 8.936, 8.963], [-0.008, 8.607, 11.362], [3.133, 2.622, 9.746], [5.884, 4.93, 5.462], [5.184, 3.514, 23.268], [5.187, 7.015, 23.261], [7.712, 0.021, 23.462], [10.122, 6.931, 21.136], [7.709, 7.019, 23.459], [3.928, 0.014, 24.845], [4.776, -0.026, 21.138], [9.178, 3.517, 24.857], [2.458, 7.011, 23.452], [3.762, 8.581, 21.04], [3.806, 1.774, 21.229], [-0.063, 0.027, 23.264], [9.119, 5.183, 21.494], [7.761, 3.522, 15.512], [3.929, 3.512, 24.851], [7.074, 1.799, 19.679], [2.685, 8.643, 19.18], [5.218, 1.766, 25.225], [8.707, 0.663, 15.047], [-0.066, 3.515, 23.274], [9.178, 7.018, 24.846], [6.841, 5.039, 16.436], [-0.172, 3.509, 21.167], [2.778, 1.76, 25.28], [1.104, 5.209, 21.502], [5.593, 1.645, 18.127], [-0.03, 8.769, 25.208], [1.458, 3.59, 15.805], [1.346, 8.765, 23.741], [-0.064, 7.013, 23.264], [2.462, 0.018, 23.455], [2.779, 8.762, 25.266], [8.582, 3.133, 20.197], [7.872, 8.913, 20.235], [4.766, 3.593, 21.177], [0.87, 3.655, 19.457], [8.028, 5.273, 25.279], [9.181, 0.018, 24.849], [5.189, 0.025, 23.266], [1.342, 1.765, 23.754], [1.77, 5.515, 17.476], [5.217, 8.766, 25.213], [3.106, 0.005, 19.677], [6.594, 5.267, 23.75], [2.247, 1.9, 19.777], [7.709, 3.518, 23.471], [3.396, 0.635, 15.559], [2.779, 5.267, 25.277], [4.964, 6.976, 21.233], [6.596, 8.769, 23.749], [1.137, 1.982, 21.532], [7.706, 4.922, 18.055], [7.678, 5.021, 20.058], [8.333, 1.602, 17.822], [3.927, 7.012, 24.84], [1.342, 5.262, 23.753], [8.031, 8.768, 25.277], [2.164, 5.225, 19.643], [-0.032, 5.269, 25.225], [6.594, 1.768, 23.756], [6.368, 8.62, 21.659], [4.448, 8.666, 17.965], [8.512, 6.951, 19.884], [3.722, 5.427, 21.271], [6.298, 1.776, 21.581], [6.317, 5.357, 21.594], [9.412, 8.733, 21.431], [1.295, 7.326, 19.955], [8.03, 1.767, 25.284], [5.218, 5.266, 25.217], [-0.03, 1.764, 25.228], [2.458, 3.514, 23.468], [0.603, 0.802, 19.012], [6.023, 7.217, 19.357], [7.454, 1.822, 14.879], [3.012, -0.685, 14.478], [3.378, 3.636, 19.64], [3.713, 6.666, 18.986], [1.308, 5.001, 16.112], [5.008, 3.71, 16.44], [5.822, 1.193, 15.513], [5.395, 6.468, 17.012], [9.519, 6.698, 15.35], [8.766, 9.189, 18.356], [3.234, -0.046, 12.779], [8.695, 0.447, 20.118], [4.542, 2.021, 16.783], [3.008, 1.991, 17.674], [4.964, 7.255, 18.208], [4.162, 8.621, 14.767], [9.47, 0.362, 18.398], [6.099, 3.638, 19.714], [0.593, 9.031, 16.38], [1.892, 5.931, 14.939], [10.057, 7.888, 16.34], [-0.092, -0.17, 16.701], [9.845, 7.06, 13.981], [8.044, 6.5, 15.692], [6.228, -0.145, 19.808], [10.231, 5.445, 16.003], [1.657, 8.719, 17.408], [1.286, 9.186, 14.986]]}, "run_times": ["melt and quench of 2 cells with the learned potential PET-MAD, 64 runs (174 atoms): 2,220 to 6,675 s each on 4 vCPUs (AMD EPYC, Intel Xeon).", "r²SCAN relaxation, 128 runs (174 atoms): 137 to 687 s each on 16 vCPUs (AMD EPYC, Intel Xeon).", "HSE06 single point, 4 runs (174 atoms): 412 to 804 s each on 16 vCPUs (AMD EPYC, Intel Xeon)."]}